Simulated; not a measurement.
{"series": "Responses to fields and strains: AlN with n La on cation sites, in a cell of 48 formula units, with the dopants in quasi-random arrangement 2, stress-free", "what_changes": "the number n", "about": "These values are gathered from the members' own records, and the series may have further members that aren't given here. A pair of members is compared in the methods that have both. The methods disagree on it if two put it in opposite orders, each by more than any stated margin, and it's otherwise too close to tell if one is within that margin. Signs are counted likewise. A percentage is null where the mean size is within the margin. Agreement between methods doesn't show that they're right.", "quantities": [{"quantity": "the wurtzite phase's static permittivity along c", "methods_and_checks": ["DFT, for one domain at 0 K, from structures that the learned potential PET-MAD proposed. Each functional has its own relaxations. Against measurements, the static permittivity of stress-free cells in r²SCAN+rVV10 had errors of −35 to +15% (9 values) in AlN and its alloys."], "members": [{"member": "n = 0 (Al48N48)", "r²SCAN+rVV10": 9.15, "r²SCAN": 9.17, "PBEsol": 9.79, "LDA": 9.53, "HSE06": 9.15}, {"member": "n = 4 (Al44La4N48)", "r²SCAN+rVV10": 11.46, "r²SCAN": 11.47, "PBEsol": 12.24, "LDA": 12.02, "HSE06": 11.26}, {"member": "n = 8 (Al40La8N48)", "r²SCAN+rVV10": 12.7, "r²SCAN": 12.76, "PBEsol": 13.59, "LDA": 13.33, "HSE06": 12.42}, {"member": "n = 12 (Al36La12N48)", "r²SCAN+rVV10": 15.6, "r²SCAN": 15.93, "PBEsol": 16.37, "LDA": 15.92, "HSE06": 15.5}], "agreement": {"margin": 0.05, "all methods": {"on_each_member's_sign": {"agree": 4, "disagree": 0}, "on_each_pair's_order": {"agree": 6, "disagree": 0}}, "r²SCAN against r²SCAN+rVV10": {"on_each_member's_sign": {"agree": 4, "disagree": 0}, "on_each_pair's_order": {"agree": 6, "disagree": 0}, "mean_difference": 0.105, "mean_absolute_difference_as_percent_of_the_mean_size": 0.9, "mean_absolute_difference_in_changes_between_members_as_percent_of_their_mean_size": 4.9}, "PBEsol against r²SCAN+rVV10": {"on_each_member's_sign": {"agree": 4, "disagree": 0}, "on_each_pair's_order": {"agree": 6, "disagree": 0}, "mean_difference": 0.77, "mean_absolute_difference_as_percent_of_the_mean_size": 6.3, "mean_absolute_difference_in_changes_between_members_as_percent_of_their_mean_size": 3.7}, "LDA against r²SCAN+rVV10": {"on_each_member's_sign": {"agree": 4, "disagree": 0}, "on_each_pair's_order": {"agree": 6, "disagree": 0}, "mean_difference": 0.472, "mean_absolute_difference_as_percent_of_the_mean_size": 3.9, "mean_absolute_difference_in_changes_between_members_as_percent_of_their_mean_size": 5.4}, "HSE06 against r²SCAN+rVV10": {"on_each_member's_sign": {"agree": 4, "disagree": 0}, "on_each_pair's_order": {"agree": 6, "disagree": 0}, "mean_difference": -0.145, "mean_absolute_difference_as_percent_of_the_mean_size": 1.2, "mean_absolute_difference_in_changes_between_members_as_percent_of_their_mean_size": 4.6}}}, {"quantity": "the wurtzite phase's e33, in C/m²", "methods_and_checks": ["DFT, for one domain at 0 K, from structures that the learned potential PET-MAD proposed. Each functional has its own relaxations. Against measurements, the constants e of stress-free cells in r²SCAN+rVV10 had errors of −13 to +24% (14 values) in AlN and its alloys."], "members": [{"member": "n = 0 (Al48N48)", "r²SCAN+rVV10": 1.51, "r²SCAN": 1.46, "PBEsol": 1.59, "LDA": 1.64, "HSE06": 1.53}, {"member": "n = 4 (Al44La4N48)", "r²SCAN+rVV10": 1.58, "r²SCAN": 1.53, "PBEsol": 1.67, "LDA": 1.75, "HSE06": 1.58}, {"member": "n = 8 (Al40La8N48)", "r²SCAN+rVV10": 1.24, "r²SCAN": 1.2, "PBEsol": 1.37, "LDA": 1.42, "HSE06": 1.26}, {"member": "n = 12 (Al36La12N48)", "r²SCAN+rVV10": 1.03, "r²SCAN": 0.85, "PBEsol": 1.2, "LDA": 1.29, "HSE06": 0.91}], "agreement": {"margin": 0.015, "all methods": {"on_each_member's_sign": {"agree": 4, "disagree": 0}, "on_each_pair's_order": {"agree": 6, "disagree": 0}}, "r²SCAN against r²SCAN+rVV10": {"on_each_member's_sign": {"agree": 4, "disagree": 0}, "on_each_pair's_order": {"agree": 6, "disagree": 0}, "mean_difference": -0.08, "mean_absolute_difference_as_percent_of_the_mean_size": 6.0, "mean_absolute_difference_in_changes_between_members_as_percent_of_their_mean_size": 21.9}, "PBEsol against r²SCAN+rVV10": {"on_each_member's_sign": {"agree": 4, "disagree": 0}, "on_each_pair's_order": {"agree": 6, "disagree": 0}, "mean_difference": 0.117, "mean_absolute_difference_as_percent_of_the_mean_size": 8.8, "mean_absolute_difference_in_changes_between_members_as_percent_of_their_mean_size": 16.1}, "LDA against r²SCAN+rVV10": {"on_each_member's_sign": {"agree": 4, "disagree": 0}, "on_each_pair's_order": {"agree": 6, "disagree": 0}, "mean_difference": 0.185, "mean_absolute_difference_as_percent_of_the_mean_size": 13.8, "mean_absolute_difference_in_changes_between_members_as_percent_of_their_mean_size": 20.8}, "HSE06 against r²SCAN+rVV10": {"on_each_member's_sign": {"agree": 4, "disagree": 0}, "on_each_pair's_order": {"agree": 6, "disagree": 0}, "mean_difference": -0.02, "mean_absolute_difference_as_percent_of_the_mean_size": 3.0, "mean_absolute_difference_in_changes_between_members_as_percent_of_their_mean_size": 22.9}}}, {"quantity": "the wurtzite phase's d33 with its plane clamped, in pm/V", "methods_and_checks": ["DFT, for one domain at 0 K, from structures that the learned potential PET-MAD proposed. Each functional has its own relaxations. Against measurements, the constants d of stress-free cells in r²SCAN+rVV10 had errors of −22 to +28% (9 values) in AlN and its alloys."], "members": [{"member": "n = 0 (Al48N48)", "r²SCAN+rVV10": 3.92, "r²SCAN": 3.81, "PBEsol": 4.48, "LDA": 4.43, "HSE06": 4.02}, {"member": "n = 4 (Al44La4N48)", "r²SCAN+rVV10": 4.77, "r²SCAN": 4.61, "PBEsol": 5.47, "LDA": 5.48, "HSE06": 4.8}, {"member": "n = 8 (Al40La8N48)", "r²SCAN+rVV10": 3.98, "r²SCAN": 3.86, "PBEsol": 4.76, "LDA": 4.69, "HSE06": 4.07}, {"member": "n = 12 (Al36La12N48)", "note": "Its own record lists a doubt. The wurtzite phase's softest strain has a modulus of 17 GPa in r²SCAN+rVV10, 44 GPa in r²SCAN, 48 GPa in PBEsol, 51 GPa in LDA and 44 GPa in HSE06, so the constants d that involve it are uncertain.", "r²SCAN+rVV10": 4.07, "r²SCAN": 3.49, "PBEsol": 4.98, "LDA": 5.05, "HSE06": 3.71}], "agreement": {"margin": 0.05, "all methods": {"on_each_member's_sign": {"agree": 4, "disagree": 0}, "on_each_pair's_order": {"agree": 3, "disagree": 2, "too_close_to_tell": 1}}, "r²SCAN against r²SCAN+rVV10": {"on_each_member's_sign": {"agree": 4, "disagree": 0}, "on_each_pair's_order": {"agree": 3, "disagree": 2, "too_close_to_tell": 1}, "mean_difference": -0.242, "mean_absolute_difference_as_percent_of_the_mean_size": 5.8, "mean_absolute_difference_in_changes_between_members_as_percent_of_their_mean_size": 54.9}, "PBEsol against r²SCAN+rVV10": {"on_each_member's_sign": {"agree": 4, "disagree": 0}, "on_each_pair's_order": {"agree": 6, "disagree": 0}, "mean_difference": 0.738, "mean_absolute_difference_as_percent_of_the_mean_size": 17.6, "mean_absolute_difference_in_changes_between_members_as_percent_of_their_mean_size": 42.8}, "LDA against r²SCAN+rVV10": {"on_each_member's_sign": {"agree": 4, "disagree": 0}, "on_each_pair's_order": {"agree": 6, "disagree": 0}, "mean_difference": 0.728, "mean_absolute_difference_as_percent_of_the_mean_size": 17.4, "mean_absolute_difference_in_changes_between_members_as_percent_of_their_mean_size": 53.4}, "HSE06 against r²SCAN+rVV10": {"on_each_member's_sign": {"agree": 4, "disagree": 0}, "on_each_pair's_order": {"agree": 3, "disagree": 2, "too_close_to_tell": 1}, "mean_difference": -0.035, "mean_absolute_difference_as_percent_of_the_mean_size": 3.5, "mean_absolute_difference_in_changes_between_members_as_percent_of_their_mean_size": 54.5}}}, {"quantity": "the wurtzite phase's thickness coupling kt², in %", "methods_and_checks": ["DFT, for one domain at 0 K, from structures that the learned potential PET-MAD proposed. Each functional has its own relaxations. Against measurements, the coupling of stress-free cells in r²SCAN+rVV10 had errors of −4 to +94% (7 values) in AlN and its alloys."], "members": [{"member": "n = 0 (Al48N48)", "r²SCAN+rVV10": 6.8, "r²SCAN": 6.4, "PBEsol": 7.6, "LDA": 7.9, "HSE06": 7.1}, {"member": "n = 4 (Al44La4N48)", "r²SCAN+rVV10": 6.9, "r²SCAN": 6.5, "PBEsol": 7.8, "LDA": 8.3, "HSE06": 7.1}, {"member": "n = 8 (Al40La8N48)", "r²SCAN+rVV10": 4.2, "r²SCAN": 3.9, "PBEsol": 5.1, "LDA": 5.3, "HSE06": 4.5}, {"member": "n = 12 (Al36La12N48)", "r²SCAN+rVV10": 2.9, "r²SCAN": 2.1, "PBEsol": 4.0, "LDA": 4.4, "HSE06": 2.4}], "agreement": {"margin": 0.15, "all methods": {"on_each_member's_sign": {"agree": 4, "disagree": 0}, "on_each_pair's_order": {"agree": 5, "disagree": 0, "too_close_to_tell": 1}}, "r²SCAN against r²SCAN+rVV10": {"on_each_member's_sign": {"agree": 4, "disagree": 0}, "on_each_pair's_order": {"agree": 5, "disagree": 0, "too_close_to_tell": 1}, "mean_difference": -0.475, "mean_absolute_difference_as_percent_of_the_mean_size": 9.1, "mean_absolute_difference_in_changes_between_members_as_percent_of_their_mean_size": 10.3}, "PBEsol against r²SCAN+rVV10": {"on_each_member's_sign": {"agree": 4, "disagree": 0}, "on_each_pair's_order": {"agree": 5, "disagree": 0, "too_close_to_tell": 1}, "mean_difference": 0.925, "mean_absolute_difference_as_percent_of_the_mean_size": 17.8, "mean_absolute_difference_in_changes_between_members_as_percent_of_their_mean_size": 6.2}, "LDA against r²SCAN+rVV10": {"on_each_member's_sign": {"agree": 4, "disagree": 0}, "on_each_pair's_order": {"agree": 5, "disagree": 0, "too_close_to_tell": 1}, "mean_difference": 1.28, "mean_absolute_difference_as_percent_of_the_mean_size": 24.5, "mean_absolute_difference_in_changes_between_members_as_percent_of_their_mean_size": 10.3}, "HSE06 against r²SCAN+rVV10": {"on_each_member's_sign": {"agree": 4, "disagree": 0}, "on_each_pair's_order": {"agree": 5, "disagree": 0, "too_close_to_tell": 1}, "mean_difference": 0.075, "mean_absolute_difference_as_percent_of_the_mean_size": 6.2, "mean_absolute_difference_in_changes_between_members_as_percent_of_their_mean_size": 17.1}}}, {"quantity": "the wurtzite phase's C33, in GPa", "methods_and_checks": ["DFT, for one domain at 0 K, from structures that the learned potential PET-MAD proposed. Each functional has its own relaxations. Against measurements, the stiffness of stress-free cells in r²SCAN+rVV10 had errors of −16 to +14% (19 values) in AlN and its alloys."], "members": [{"member": "n = 0 (Al48N48)", "r²SCAN+rVV10": 384.0, "r²SCAN": 384.0, "PBEsol": 354.0, "LDA": 371.0, "HSE06": 381.0}, {"member": "n = 4 (Al44La4N48)", "r²SCAN+rVV10": 332.0, "r²SCAN": 331.0, "PBEsol": 306.0, "LDA": 320.0, "HSE06": 330.0}, {"member": "n = 8 (Al40La8N48)", "r²SCAN+rVV10": 312.0, "r²SCAN": 310.0, "PBEsol": 288.0, "LDA": 302.0, "HSE06": 309.0}, {"member": "n = 12 (Al36La12N48)", "r²SCAN+rVV10": 253.0, "r²SCAN": 244.0, "PBEsol": 241.0, "LDA": 255.0, "HSE06": 245.0}], "agreement": {"margin": 1.5, "all methods": {"on_each_member's_sign": {"agree": 4, "disagree": 0}, "on_each_pair's_order": {"agree": 6, "disagree": 0}}, "r²SCAN against r²SCAN+rVV10": {"on_each_member's_sign": {"agree": 4, "disagree": 0}, "on_each_pair's_order": {"agree": 6, "disagree": 0}, "mean_difference": -3.0, "mean_absolute_difference_as_percent_of_the_mean_size": 0.9, "mean_absolute_difference_in_changes_between_members_as_percent_of_their_mean_size": 6.8}, "PBEsol against r²SCAN+rVV10": {"on_each_member's_sign": {"agree": 4, "disagree": 0}, "on_each_pair's_order": {"agree": 6, "disagree": 0}, "mean_difference": -23.0, "mean_absolute_difference_as_percent_of_the_mean_size": 7.2, "mean_absolute_difference_in_changes_between_members_as_percent_of_their_mean_size": 13.6}, "LDA against r²SCAN+rVV10": {"on_each_member's_sign": {"agree": 4, "disagree": 0}, "on_each_pair's_order": {"agree": 6, "disagree": 0}, "mean_difference": -8.25, "mean_absolute_difference_as_percent_of_the_mean_size": 2.9, "mean_absolute_difference_in_changes_between_members_as_percent_of_their_mean_size": 11.4}, "HSE06 against r²SCAN+rVV10": {"on_each_member's_sign": {"agree": 4, "disagree": 0}, "on_each_pair's_order": {"agree": 6, "disagree": 0}, "mean_difference": -4.0, "mean_absolute_difference_as_percent_of_the_mean_size": 1.2, "mean_absolute_difference_in_changes_between_members_as_percent_of_their_mean_size": 4.4}}}]}